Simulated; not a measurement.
{"formula": "Cs2HgSe2", "space_group": "Pbam", "property": "relaxed structure and ground state", "method": {"name": "PBEsol", "program": "dft", "in_general": "The crystal is relaxed with density functional theory in a plane-wave PAW code, using PBEsol, a GGA functional, with spin. DFT starts from a learned potential's guess (PET-MAD or PET-OMat) where that lies near the starting structure, and from the starting structure too where the guess goes far. A few collinear magnetic orders are tried wherever a moment survives, and the relaxation keeps the starting symmetry unless such an order lowers it. All this is at 0 K, for perfectly ordered crystals, without zero-point energy, spin–orbit coupling, a Hubbard U or long-range dispersion forces."}, "structure": {"cell": {"a": 8.187, "b": 10.279, "c": 4.719}, "sites": [["Cs", "4g", 0.1076, 0.333, 0], ["Hg", "2b", 0, 0, 0.5], ["Se", "4h", 0.228, 0.5938, 0.5]], "relaxed_in": "PBEsol", "starting_structure": "a measured one from the Crystallography Open Database", "before_relaxation": {"space_group": "Pbam", "cell": {"a": 8.185, "b": 10.33, "c": 4.711}, "sites": [["Cs", "4g", 0.1078, 0.3331, 0], ["Hg", "2b", 0, 0, 0.5], ["Se", "4h", 0.2302, 0.5944, 0.5]]}}, "values": {"volume_Å3_per_atom": 39.71, "density_g_per_cm3": 5.22, "formation_energy_eV_per_atom": -0.873, "band_gap_eV": 1.89, "least_direct_gap_eV": 1.93, "magnetic_order": "none"}, "measured": ["Measured at 100 K: a = 8.185 Å, b = 10.330 Å and c = 4.711 Å (Donsbach and Dehnen, Inorganic Chemistry Frontiers, 2016; COD 4349600). The relaxed volume is 0.3% smaller. In the measured cell, the relaxed fractional coordinates put every atom within 0.02 Å of its measured place."], "notes_on_the_results": {"notes": ["Relaxed Cs₂HgSe₂: space group Pbam, 10 atoms in the primitive cell, 39.71 Å³ per atom, 5.22 g/cm³", "Neighbours: Cs has 6 Se (2 at 3.66 and 4 at 3.70 Å) [distorted CsSe₆ trigonal prism]. Hg has 2 Se at 2.43 Å (180° apart). Se has 1 Hg at 2.43 Å and 6 Cs (2 at 3.66 and 4 at 3.70 Å). The shortest Cs–Cs distance is 3.86 Å.", "Formation energy: −0.873 eV per atom, from bcc Cs (space group Im-3m), solid Hg (space group R-3m) and trigonal Se (space group P3_121).", "Magnetism: no moments survive from a start with parallel spins.", "Band gap (PBEsol): 1.89 eV, indirect, from a point near k = (0.4, 0, 0) to Γ. The least direct gap is 1.93 eV, at Γ. Here k is in the reciprocal axes of the conventional cell."]}, "run_times": {"this_calculation": ["PBEsol single point (10 atoms, 45 k-points, spin-polarised): 9 s on 4 vCPUs (AMD EPYC).", "PBEsol relaxation, 2 runs (10 atoms): 15 s (45 k-points, 6 steps) and 17 s (96 k-points, 2 steps) on 4 vCPUs (AMD EPYC).", "PBEsol single point with band energies, 3 runs (10 atoms, 45 k-points): from 7 s (bands at 7 k-points) to 13 s (bands at 54 k-points) on 4 vCPUs (AMD EPYC), summing to 28 s.", "Together these used 4.6 vCPU-minutes."]}}